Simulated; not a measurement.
{"formula": "RuGa", "space_group": "Pm-3m", "property": "relaxed structure and ground state", "method": {"name": "OFR2", "program": "VASP 6.6.1", "in_general": "The crystal is relaxed with density functional theory in VASP, a plane-wave PAW code, using OFR2, a meta-GGA functional that takes the density's Laplacian in place of the orbitals' kinetic energy, with spin. DFT starts from a learned potential's guess (PET-MAD or PET-OMat) where that lies near the starting structure, and from the starting structure too where the guess goes far. A few collinear magnetic orders are tried wherever a moment survives, and the relaxation keeps the starting symmetry unless such an order lowers it. All this is at 0 K, for perfectly ordered crystals, without zero-point energy, spin–orbit coupling, a Hubbard U or long-range dispersion forces. VASP gives the energies, forces and stresses, and our own optimiser moves the atoms and the cell, with the stress corrected for the finite cutoff. In our tests 14 of 17 magnets with up to four atoms gave a result, for 4 to 38 core-hours each, and most larger ones hadn't after three hours on 16 CPUs. Its stress missed its energy's slope by enough to move the volumes of elemental H, Mn and Fe by 4 to 5%, and its forces on Zr were noisy by up to 0.08 eV/Å. Two elements that it doesn't take here converged in it to energies that seem too low by over 0.1 eV per atom, and a compound could do the same.", "caveats": ["In our tests this functional took one or more elements, which it isn't run on, to energies that seem too low by over 0.1 eV per atom. A compound could do the same."]}, "values": {"volume_Å3_per_atom": 13.39, "density_g_per_cm3": 10.59, "formation_energy_eV_per_atom": -0.272, "band_gap_eV": 0.0, "magnetic_order": "none"}, "structure": {"cell": {"a": 2.992}, "sites": [["Ru", "1a", 0, 0, 0], ["Ga", "1b", 0.5, 0.5, 0.5]], "relaxed_in": "OFR2", "starting_structure": "a measured one from the Crystallography Open Database", "before_relaxation": {"space_group": "Pm-3m", "cell": {"a": 3.01}, "sites": [["Ru", "1a", 0, 0, 0], ["Ga", "1b", 0.5, 0.5, 0.5]]}}, "measured": ["Measured at an unlisted temperature: a = 3.010 Å (Monatshefte für Chemie 94, 838, 1963; COD 1523920). The relaxed volume is 1.8% smaller."], "notes_on_the_results": {"notes": ["Relaxed RuGa: space group Pm-3m, 2 atoms in the primitive cell, 13.39 Å³ per atom, 10.59 g/cm³", "Neighbours: Ru has 8 Ga at 2.59 Å and 6 Ru at 2.99 Å. Ga has 8 Ru at 2.59 Å and 6 Ga at 2.99 Å.", "Formation energy: −0.272 eV per atom, from hcp Ru (space group P6_3/mmc) and α-Ga (space group Cmce).", "Magnetism: no moments. No lower state came from starting with parallel or opposed spins.", "Band gap (OFR2): none, so it is a metal. The density of states at the Fermi level, averaged over about 0.1 eV, is 0.91 per eV per atom."]}, "run_times": {"this_calculation": ["VASP, OFR2 single point, 7 runs (light settings): from 15 s (2 atoms, 1,458 k-points) to 2.5 min (4 atoms, 1,024 k-points, spin-polarised) on 4 vCPUs, summing to 6.9 min.", "The learned potential PET-OMat, finite-difference Hessian to precondition DFT's relaxation, 2 runs (2 atoms): 7 to 9 s each on 4 vCPUs.", "VASP, OFR2 relaxation, 2 runs (2 atoms, 3 steps): 1.8 min (13×13×13 k-mesh) and 1.9 min (4,394 k-points) on 4 vCPUs (AMD EPYC).", "VASP, OFR2 single point with band energies (2 atoms, 1,458 k-points, bands at 146 k-points): 56 s on 4 vCPUs (AMD EPYC).", "Together these used 47 vCPU-minutes."]}}